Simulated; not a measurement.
{"title": "SiHCl(g) → SiHCl*, at the two atoms of one dimer (bare Ge and bare Ge) on otherwise Cl-covered Si(001)-2×1", "sort": "addition to dangling bonds", "process": "epitaxy on Si from the vapour, or its doping, pretreatment or contamination", "equation": "SiHCl(g) → SiHCl*", "surface": "Cl-covered Si(001)-2×1: rows of dimers, eight to a cell. Each dangling bond bears Cl, except at the reacting site. The site is the two atoms of one dimer (Ge and Ge), which are bare. What it costs to uncover a site isn't counted. In the equation, * marks a group on the surface.", "molecules": ["chlorosilylene"], "series": [{"series": "addition to dangling bonds, as the reaction changes (crystal: Si; face: (001)-2×1; cover of the other sites: Cl; at the two atoms of one dimer (bare Ge and bare Ge))", "what_changes": "the reaction", "here": "SiHCl(g) → SiHCl*"}, {"series": "addition to dangling bonds, as the cover of the other sites changes (reaction: SiHCl(g) → SiHCl*; crystal: Si; face: (001)-2×1; at the two atoms of one dimer (bare Ge and bare Ge))", "what_changes": "the cover of the other sites", "here": "Cl"}, {"series": "addition to dangling bonds, as the site's atoms change (reaction: SiHCl(g) → SiHCl*; crystal: Si; face: (001)-2×1; cover of the other sites: Cl; site: the two atoms of one dimer)", "what_changes": "the site's atoms", "here": "at the two atoms of one dimer (bare Ge and bare Ge)"}], "method": {"slab": "The slab has 7 atomic layers, and was built at the bulk's r²SCAN+rVV10 lattice constants. Its lowest two layers are held, as is the underside's ending of H. The top's reconstruction and cover were chosen, and weren't tested against others. For this record DFT relaxed all but the 64 held atoms of the slab's 158 (Ge₂Si₁₁₀H₃₂Cl₁₄), in a periodic cell of 15.37 by 15.37 Å at 90° (2.36 nm²) that is 27.5 Å high.", "dft": "Plane-wave PAW DFT in our DFT code, with a cutoff of 510 eV (around which the plane waves fade out), the single k-point (0.25, 0.25), Gaussian smearing of 0.02 eV and a dipole correction. Each gas is one molecule in a box, at the same cutoff. Structures were converged on r²SCAN+rVV10's own forces, to 0.03 eV/Å unless a doubt says otherwise, by our optimiser, in which a learned potential only chooses the next point. Each energy is then a single point with a search for lower electronic states, magnetic ones included. The values in HSE06-D3(BJ), rev-vdW-DF2, RPBE and ωB97M-V are such single points on r²SCAN+rVV10's structures, and not those methods' own minima or saddles. RPBE has no dispersion term, so can put a state that dispersion binds, as it does a large adsorbed molecule, far too high.", "search": "Paths were searched with the potential PET-MAD (PET-MAD-S 1.6, learned from r²SCAN without spin), with D3(BJ) added. From 1 choice of reacting atoms it relaxed 97 poses with the bonds half made, tried to climb from 6 of them to saddles, and drove the bonds from 10 other starts, and found 14 paths, repeats included. One of the lowest paths was then tried in DFT. A lower path, or another reaction altogether, may exist. Any barrier between the gas and the path's start wasn't searched for in DFT.", "zero_point_terms": "They are harmonic, from the vibrations of 9 atoms at and around the reacting bonds, with all the others held. Each is for r²SCAN+rVV10's own states, and needn't suit a method whose value is between others."}, "known_errors": ["This sort of step missed our check against measurements. Against the measured activation energy of acetylene's sticking on Si(001), with zero-point terms added and the lowest of our mechanisms, r²SCAN+rVV10 was 0.50 eV too low (311% of its size). On the same structures the error was 0.48 eV (302%) in HSE06-D3(BJ), 0.41 eV (255%) in rev-vdW-DF2, 0.01 eV (6%) in RPBE. An apparent activation energy of sticking is only a rough measure of the saddle's energy from the gas.", "In 94 random steps of this kind, a second search with two to four times the tries found a path more than 0.1 eV lower, or one with no barrier, in 6, where barriers averaged 1.0 eV. Six slower ones hadn't ended, and neither search can find a mechanism that wasn't among its routes.", "On our structures, mostly of non-metals, VASP's single points repeated 133 of r²SCAN+rVV10's barriers to 0.008 eV on average (1% of their mean size), and 159 reaction energies to 0.012 eV (1%). A finer k-mesh moved such values by under 0.01 eV on average (under 1%), and by 0.17 eV at most.", "Energies are electronic ones, extrapolated to no smearing, with no zero-point, thermal or entropy terms and no spin–orbit coupling. They hold for this slab and coverage, and the slab's size wasn't varied for this case."], "reacting_bonds": {"site_and_mechanism": "the Si atom bridges the two sites", "bonds_to_form": ["Si159–Ge11", "Si159–Ge12"]}, "outcome": "No barrier was found along this path. DFT followed it downhill to the reacted state. It starts 0.34 eV below the reactants apart, with the gas's nearest atom 3.8 Å from one of the surface's.", "values": [{"quantity": "barrier from the path's start to its end", "definition": "No saddle was found, in r²SCAN+rVV10. The other methods didn't test that.", "eV": {"r²SCAN+rVV10": 0.0}}, {"quantity": "reaction energy", "definition": "The energy of the path's end less that of the reactants apart. It's negative where the step releases energy. The product is the minimum in which this path ends, and may not be the lowest.", "eV": {"r²SCAN+rVV10": -3.05, "HSE06-D3(BJ)": -3.0, "rev-vdW-DF2": -2.49, "RPBE": -1.91, "ωB97M-V": -2.68}, "agreement": "The slab's 4 methods with dispersion agree on the sign, and span 0.56 eV, or 18% of r²SCAN+rVV10's value. RPBE, without dispersion, has the same sign as r²SCAN+rVV10.", "zero_point_term_to_add_eV": {"r²SCAN+rVV10": 0.11}}], "states": {"about": "All of these are r²SCAN+rVV10's, unless a key names another method. An atom's number is its place in the cell, and a bonded neighbour is any atom within about 1.3 times the sum of the covalent radii, which at a saddle can be a mere contact. Energies count from the surface before the step, with any arriving gas far away. Stiff vibrations are the harmonic ones above 1300 cm⁻¹, of the atoms around the reacting bonds alone. Bader's charges are left out where their basins were doubtful, and on a slab with covalent bonds between like atoms, where their signs can mislead. Löwdin's are on another scale, and are too positive by the electrons that their orbitals miss, as their mean shows. A slab's gap and edges are those of the whole thin slab at its k-points, surface states and underside included, so they aren't the material's own. Those points omit Γ, so they can overstate even the slab's gap, and serve only to compare states. Where a molecule has no bound empty level, its LUMO is a state of its box. The dipole is the whole cell's, and is positive where its positive end is on top.", "in_order": [{"state": "the surface before the step", "is": "a minimum", "bonded_neighbours_Å": {"Ge11": "Si27 2.48, Si23 2.48, Ge12 2.48", "Ge12": "Si28 2.38, Si24 2.39, Ge11 2.48"}, "loewdin_charges_e": {"Ge11": -0.08, "Ge12": 0.21, "mean of all atoms": 0.04}, "gap_eV": {"r²SCAN+rVV10": 1.22, "HSE06-D3(BJ)": 1.66}, "band_edges_from_the_vacuum_eV": {"r²SCAN+rVV10": {"highest_filled": -6.21, "lowest_empty": -4.99}, "HSE06-D3(BJ)": {"highest_filled": -6.49, "lowest_empty": -4.83}}, "dipole_e_Å": -1.11}, {"state": "the arriving gas", "is": "a molecule of SiHCl", "stiff_vibrations_per_cm": [2000], "bonded_neighbours_Å": {"Si159": "H161 1.53, Cl160 2.08"}, "loewdin_charges_e": {"Si159": 0.46, "mean of all atoms": 0.06}, "homo_lumo_gap_eV": {"r²SCAN+rVV10": 2.43, "HSE06-D3(BJ)": 3.25}}, {"state": "the path's start", "is": "no minimum, but the point from which DFT's free relaxation began, as the potential's search placed it", "energy_eV": -0.34, "lengths_Å": {"Si159–Ge11": 3.8, "Si159–Ge12": 4.2}}, {"state": "the path's end", "is": "a minimum", "energy_eV": -3.05, "lengths_Å": {"Si159–Ge11": 2.34, "Si159–Ge12": 2.35}, "stiff_vibrations_per_cm": [2237], "bonded_neighbours_Å": {"Ge11": "Si159 2.34, Si23 2.37, Si27 2.38, Ge12 2.72", "Ge12": "Si159 2.35, Si24 2.37, Si28 2.38, Ge11 2.72", "Si159": "H161 1.48, Cl160 2.03, Ge11 2.34, Ge12 2.35"}, "loewdin_charges_e": {"Ge11": -0.13, "Ge12": -0.13, "Si159": 0.64, "mean of all atoms": 0.04}, "gap_eV": {"r²SCAN+rVV10": 1.57, "HSE06-D3(BJ)": 1.92}, "dipole_e_Å": -1.0}]}, "structures": {"about": "Positions in Å of the reacting groups and the atoms that hold them, with the vacuum along +z. The slab is periodic in its plane, so two bonded atoms may be printed a cell apart. The minima and saddles are r²SCAN+rVV10's.", "the path's start": "Ge11 8.10 7.69 15.47; Ge12 10.49 7.69 14.75; Si23 7.78 5.85 13.84; Si24 11.45 5.73 13.77; Si27 7.78 9.53 13.83; Si28 11.45 9.65 13.77; Si159 9.77 7.99 18.87; Cl160 9.23 6.52 20.24; H161 8.96 9.10 19.54", "the path's end": "Ge11 8.24 7.69 15.04; Ge12 10.97 7.69 15.03; Si23 7.80 5.73 13.78; Si24 11.42 5.72 13.78; Si27 7.78 9.64 13.77; Si28 11.43 9.64 13.77; Si159 9.61 7.89 16.93; Cl160 9.60 6.53 18.44; H161 9.61 9.27 17.47"}, "run_times": ["relaxations with the learned potential PET-MAD and D3(BJ) (158 atoms): 41 s on 8 vCPUs (Intel Xeon).", "search for the step's paths with the learned potential PET-MAD and D3(BJ) (161 atoms): 3,092 s on 16 vCPUs (AMD EPYC).", "r²SCAN+rVV10 relaxation in our DFT code, with the learned potential PET-MAD choosing the steps (158 atoms): 252 s on 16 vCPUs (Intel Xeon).", "r²SCAN+rVV10 single point in our DFT code, with a search for lower electronic states, 3 runs (158 to 161 atoms): 111 to 276 s each on 16 vCPUs (AMD EPYC, Intel Xeon).", "r²SCAN+rVV10 relaxation of a molecule in our DFT code, with the learned potential PET-MAD choosing the steps (3 atoms): 22 s on 8 vCPUs (Intel Xeon).", "r²SCAN+rVV10 single point of a molecule in our DFT code, with a search for lower electronic states (3 atoms): 26 s on 8 vCPUs (AMD EPYC).", "r²SCAN+rVV10 search for saddles and their ends in our DFT code, with the learned potential PET-MAD choosing the steps (161 atoms): 239 s on 16 vCPUs (AMD EPYC).", "rev-vdW-DF2 single point of a molecule in our DFT code, with a search for lower electronic states (3 atoms): 26 s on 8 vCPUs (AMD EPYC).", "RPBE single point of a molecule in our DFT code, with a search for lower electronic states (3 atoms): 14 s on 8 vCPUs (AMD EPYC).", "HSE06-D3(BJ) single point of a molecule in our DFT code, with a search for lower electronic states (3 atoms): 21 s on 8 vCPUs (AMD EPYC).", "ωB97M-V single point of a molecule in our DFT code, with a search for lower electronic states (3 atoms): 48 s on 8 vCPUs (AMD EPYC).", "rev-vdW-DF2 single point in our DFT code, with a search for lower electronic states, 2 runs (158 to 161 atoms): 142 to 224 s each on 16 vCPUs (Intel Xeon).", "RPBE single point in our DFT code, with a search for lower electronic states, 2 runs (158 to 161 atoms): 91 to 229 s each on 16 vCPUs (Intel Xeon).", "HSE06-D3(BJ) single point in our DFT code, with a search for lower electronic states, 2 runs (158 to 161 atoms): 552 to 633 s each on 16 vCPUs (AMD EPYC).", "ωB97M-V single point in our DFT code, with a search for lower electronic states (158 atoms): 88 s on one H100.", "a run of our DFT code that needed more memory (161 atoms): 2,044 s on 16 vCPUs (Intel Xeon).", "ωB97M-V single point in our DFT code, with a search for lower electronic states (161 atoms): 1,022 s on 32 vCPUs (AMD EPYC).", "r²SCAN+rVV10 force constants by finite differences in our DFT code, 2 runs (158 to 161 atoms): 1,034 to 1,320 s each on 16 vCPUs (Intel Xeon).", "r²SCAN+rVV10 force constants by finite differences in our DFT code (3 atoms): 46 s on 8 vCPUs (AMD EPYC)."]}